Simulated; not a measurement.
{"formula": "Ba2InGa3Ge4", "space_group": "P-4m2", "property": "optical response and colour of a metal", "method": {"name": "r²SCAN", "program": "dft", "known_error": "In our tests on 21 metals, its reflectance near 633 nm missed the measured one by 4 percentage points in the median, but by 19 to 28 in copper, TiN and AuAl₂, and in an earlier test by 38 in VN."}, "notes": ["The spectrum is that of independent particles, without local fields or spin–orbit coupling. The free electrons' damping isn't calculated, but taken as 0.1 eV. The transitions between bands are smeared by 0.1 eV, and their lifetimes, which would smooth peaks and dips, are left out.", "A reflectance is a flat surface's at normal incidence, and the colour is that of its mirror reflection in daylight. They and ε are means over polarisations. The film is free-standing and has that mean ε, and the sunlight is AM1.5G. The sphere is far smaller than the wavelength, and a value for a range is a mean over photon energy. The dip is the lowest clear local minimum from 390 to 750 nm, and its place is only rough.", "The lowest plasmon is taken as the first energy at which ε₁ rises through zero with an ε₂ under 2, or under 5 if that zero is sharp. The strongest peak of energy loss can lie far higher. Over 8 eV ε₁ often grazes zero, so the plasmon can be many eV wide, and another zero could have counted. Its energy hasn't been tested against measurement."], "values": {"unscreened_plasma_energy_of_free_electrons_eV": 5.42, "least_unscreened_plasma_energy_over_polarisations_eV": 1.33, "polarisation_of_plasmon_and_onset": "across c", "lowest_plasmon_eV": 11.99, "interband_onset_eV": null, "reflectance_percent": {"450 nm": 60, "550 nm": 56, "633 nm": 54, "650 nm": 54}, "permittivity_at_633_nm": {"ε1": 5.5, "ε2": 23}, "dip_in_reflectance": {"wavelength_nm": 580, "reflectance_percent": 54}, "interband_ε2": {"0.5 eV": 27, "0.75 eV": 27, "1 eV": 19, "1.25 eV": 15, "1.5 eV": 19, "2 eV": 22, "3 eV": 20, "5 eV": 6.2}, "colour_CIELAB": {"L*": 79, "a*": -1, "b*": -4, "C*": 4}, "sunlight_absorbed_by_an_opaque_piece_percent": 39, "daylight_through_a_10_nm_film_percent": 18, "width_of_hyperbolic_range_eV": 0.88, "absorption_of_a_small_sphere_in_water_um2_per_um3": {"400 to 700 nm": 11, "700 to 1350 nm": 4.9}, "mean_interband_ε2_from_800_to_2500_nm": 21}, "structure": {"cell": {"a": 4.878, "c": 10.1}, "sites": [["Ba", "2g", 0, 0.5, 0.2603], ["In", "1a", 0, 0, 0], ["Ga", "1b", 0.5, 0.5, 0], ["Ga", "2g", 0, 0.5, 0.6112], ["Ge", "1c", 0.5, 0.5, 0.5], ["Ge", "1d", 0, 0, 0.5], ["Ge", "2g", 0, 0.5, 0.868]], "relaxed_in": "r²SCAN", "starting_structure": "a calculated one from the Alexandria database"}, "ground_state": {"method": "r²SCAN", "program": "dft", "energy_above_hull_meV_per_atom": 89, "magnetic_order": "none"}, "notes_on_the_results": {"notes": ["The free electrons' plasma energy is 5.42 eV (6.6 across c and 1.3 along c). The plasmon is given for light polarised across c, where the crystal conducts best. That polarisation's ε₁ first rises through zero at 2.07 eV, but with an ε₂ of 21 that is too damped to count as a plasmon. The lowest zero that is sharp, or has little loss, is the plasmon at 11.99 eV.", "Up to 8 eV, the mean ε₂ of the transitions between bands has a local peak of 27 at 2.4 eV. For light polarised across c, the ε₂ of the transitions between bands is already over 1 at 0.3 eV, the lowest energy that is looked at, so no onset is given. A clear window, in which it stays under 1 just above the plasmon, is looked for only where the plasmon lies under 5 eV.", "At 633 nm, by axis, ε is −0.44 + 21i across c and 17 + 26i along c.", "The absorption of a small sphere of it in water has no strong, clear peak between 0.5 and 5 eV, but rises to 76 μm² per μm³ by 5 eV. The sphere's plasmon needs ε₁ near −3.5 and a small ε₂.", "From 0.3 eV, the lowest energy that is looked at, to 1.18 eV the crystal is hyperbolic: ε₁ is negative for one polarisation and positive for another, and in both larger in size than ε₂. The loss matters least at 0.36 eV, where ε is −277 + 117i across c and 26 + 17i along c. Its upper end is set by the negative ε₁, and just beyond it ε is −19 + 19i across c."]}, "run_times": {"this_property": ["r²SCAN single point with independent-particle optics (10 atoms, 294 k-points, 147-point k-mesh for the optics, 144 bands, k·p interpolation between the k-points): 2.0 min on 4 vCPUs (AMD EPYC)."]}}